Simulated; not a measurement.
{"formula": "YRh2Sn", "space_group": "Fm-3m", "property": "Mössbauer parameters", "of": {"nucleus": "119Sn"}, "method": {"name": "r²SCAN", "program": "dft", "known_error": "In our tests its isomer shifts missed 27 measured ones by 0.12 mm/s on average, and its splittings were typically a quarter off, and too large for tin(II)."}, "notes": ["The parameters are for atoms at rest. Velocities are for the γ ray of 23.87 keV.", "The hyperfine field rests on the calculated magnetic order, leaves out its orbital and dipolar parts, and isn't given as a value. At Sb in Pd₂MnSb it was 15% too large (Phys. Rev. C 13, OSTI 7362589).", "The isomer shift is against CaSnO₃ or SnO₂, from the density at the nucleus by a straight line that is fitted to the measured shifts of 27 sites. How well it ranks similar crystals hasn't been tested.", "The values leave out spin–orbit coupling.", "The remaining notes are on the crystal's structure and ground state.", "The magnetic orders were compared without spin–orbit coupling, which is strong on Rh, and can change which is lowest."], "caution": "The crystal's structure or ground state is in some doubt; see the notes after the results.", "structure": {"cell": {"a": 6.613}, "sites": [["Y", "4a", 0, 0, 0], ["Rh", "8c", 0.25, 0.25, 0.25], ["Sn", "4b", 0.5, 0.5, 0.5]], "relaxed_in": "r²SCAN", "starting_structure": "a calculated one from the Materials Project"}, "values": {"sites": {"Sn": {"isomer_shift_mm_per_s": 1.46, "quadrupole_splitting_mm_per_s": 0, "contact_hyperfine_field_T": null}}}, "ground_state": {"method": "r²SCAN", "program": "dft", "energy_above_hull_meV_per_atom": 4, "magnetic_order": "ferromagnetic"}, "notes_on_the_results": {"notes": ["At Sn the calculation gives a contact hyperfine field of +15.1 T, counted as positive along the crystal's net spin moment.", "By Löwdin's projections, Sn's valence shell holds 1.29 s and 2.83 p electrons. These counts move charge from anions to cations, so they compare only between sites with like neighbours, and to about 0.03 electron. In a few test crystals an s electron was worth about +3.6 mm/s of shift, and a p electron −0.4.", "The remaining notes are on the crystal's structure and ground state.", "DFT often gives a metal weak moments that the real one lacks, so this one's may not be real."]}, "run_times": {"this_property": ["r²SCAN single point with electric field gradients (4 atoms, 24×24×24 k-mesh, spin-polarised): 28 s on 16 vCPUs (AMD EPYC).", "r²SCAN single point with electric field gradients (4 atoms, 5,488 k-points, spin-polarised): 38 s on 4 vCPUs (AMD EPYC).", "r²SCAN single point (4 atoms, 14×14×14 k-mesh, spin-polarised): 28 s on 4 vCPUs (AMD EPYC).", "Together these used 12 vCPU-minutes."]}}